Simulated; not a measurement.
{"subject": "A step of wet etching: the Ge–Ge bond of GeH₃–GeH₃, attacked in water by HF₂⁻ with NH₄⁺, with 3 further water molecules", "context": "The cluster is a free molecule that stands for one site of germanium, with no lattice to hold it. The etchant is met in buffered HF. Clusters and etchants are crossed systematically, so this needn't be a workable etch, and one step's rate isn't a film's etch rate.", "cluster_smiles": "[GeH3:1][GeH3:2]", "etchant_smiles": "[F-:3].F.[NH4+]", "numbered_atoms": "1 is the centre, 2 leaves it, and 3 or an atom like it attacks. Protons on N, O, S and halogens are free to move, so the names are of the starting forms.", "total_charge": 0, "method": {"search": "A learned potential (OrbMol-v2), with a correction for the solvent that we fitted to DFT, searched at random for the complexes, intermediates and saddles, with protons passing directly or by way of the other molecules. It kept only paths on which the named etchant breaks the named bond, though a water may bind the centre too, and which leave the cluster's other bonds whole. So an attack by another of the molecules, on another bond or on a capping group may be faster. Most of that search ran on a quicker network that we taught to copy the potential, which then refined the lowest. All structures are closed shells, so no path by way of radicals, or of the solid's own electrons and holes, was searched.", "structures_and_vibrations": "B3LYP-D4 in PySCF, in a C-PCM continuum of water with SMD's radii (but at least 2 Å for metals), then converged the lowest candidates, followed each saddle downhill to both its ends by relaxations in short steps, and gave the vibrations, by differences of its forces. Its basis is def2-SVP on H to F, and def2-TZVP on heavier atoms without the main groups' f functions, with diffuse functions on N, chalcogens and halogens. Every structure, vibration and energy here is from DFT or beyond. ", "energies": "Final energies are single points by PySCF, in the def2-TZVPD basis with density fitting, in SMD's continuum of water at 25 °C, with SMD18's radii for Br and I and at least 2 Å for each metal. Elements past Kr have def2's scalar-relativistic core potentials, and there is no other relativity, no spin–orbit coupling and no counterpoise correction. The second continuum is C-PCM, with 1.2 times the van der Waals radii (1.32 Å for H, and at least 2.4 Å for metals) and no surface tensions. The values in a vacuum are on the same structures. There most ions with two or more negative charges don't bind their last electrons, which only the basis holds in. CCSD(T) is a composite estimate of its basis limit in a vacuum, with ωB97M-V's solvation energy added: Hartree–Fock in quadruple zeta, MP2's correlation extrapolated from triple and quadruple zeta (both by PySCF), and Psi4's DLPNO-CCSD(T) less its local MP2 in triple zeta, with its normal cut-offs, but for a tight one on pairs and looser ones on triples. The bases are jun-cc-pV(n+d)Z for H, B to F and Al to Cl, cc-pwCVnZ for the d block, and aug-cc-pwCVnZ less its highest diffuse shell for the heavier p block, with core potentials from Cu on. The d block's outer cores and the heavier p block's d shells are correlated, and other cores are frozen. On 14 small reactions of ours, the local approximation was 0.014 eV (0.6% of their mean size) from canonical CCSD(T) on average, and at most 0.04 eV (3%), and bound every complex a little too weakly.", "charges_and_bond_orders": "Charges, Wiberg's bond orders (both in intrinsic atomic orbitals) and frontier levels are ωB97M-V's in SMD. Atoms are numbered by their lines in that point's own structure, and angles are in degrees.", "free_energies": "A free energy adds to each method's energy the zero-point and thermal terms of a rigid rotor and harmonic oscillator, with Grimme's free-rotor entropy for soft modes, at 1 mol/L. Each state is the lowest arrangement that was found for it, with no symmetry number or entropy of conformers, so values are for one bond. Changes of conformer and of hydrogen bonds, the moves of protons away from an intermediate's centre or within the reactants' and products' complexes, and a metal's uptake of water are all taken to be fast.", "barriers_and_rates": "The barrier is the largest rise in free energy along the path, from the separate reactants, their complex, or any intermediate that is reached before that rise's top. B3LYP-D4, with estimated thermal terms, judges which minima off the path are so reached. But where such a minimum seemed deep enough to raise the barrier, and its way in lay within about 30 kJ/mol of that top, ωB97M-V at 25 °C settles it for all methods. Every method's barrier is along the path that is lowest by ωB97M-V, which needn't be its own lowest. Rates are Eyring's, with no tunnelling or recrossing. The continuum is that of pure water at 25 °C at every temperature, which is a rough stand-in for a hot or concentrated bath, and its own entropy is counted in the energy. Bringing molecules together costs a gas's entropy here, so a barrier from the separate reactants probably grows too fast with temperature, by roughly 15 kJ/mol in 100 K, and these rates give no reliable activation energy."}, "known_errors": "These calculations missed their check against measurements, in every method. On 31 measured rates of molecules in water, ωB97M-V's barriers are 13 kJ/mol (17%) off on average, which is over a hundredfold in rate. It orders 49 of 53 clearly different pairs of molecules' rates rightly, but its differences are about as far off as the measured ones are large. Against 19 etch rates of Si, Ge and their compounds, each taken as one site's barrier, it's 27 kJ/mol (30%) off, and orders only 16 of 21 clear pairs rightly, so it doesn't predict selectivities. Its 22 activation energies are 30 kJ/mol (51%) too low on average. No molecule tested an oxidation, fluoride's attack on Si, or any bond of Si or Ge but Si–O, and nothing tested HfO₂, ZrO₂, a low-k film or any III–V compound but AlN. For bonds of Ge, ωB97M-V rightly makes SiGe slower than Si in TMAH, but with a barrier 40 kJ/mol (46%) too high. That of Ge in H₂O₂ is 57 (83%) too high, which wrongly makes it slower than Si there, though it really etches far faster. In our own tests, three new searches in place of the one, with an earlier and less thorough way of following them up, moved 102 barriers by 4 kJ/mol (6%) on average, 13 of them by over 10, and by at most 26. Converging and vibrating the structures again in a triple-zeta basis on every atom moved 21 smaller cases' barriers by 1.2 kJ/mol (1.4%) on average, and by at most 4. The forces leave out the grid's response. Adding it, on a finer grid, moved 34 structures' free energies by 0.3 kJ/mol on average (0.4% of a typical barrier), and by at most 3.", "separate_reactants": {"about": "The zero of every level is the cluster alone at 1 mol/L, and the etchant together with its waters at 1 mol/L, each in the continuum. That leaves out the coming together of HF₂⁻ and NH₄⁺ from a dilute bath, whose free energy is +11 kJ/mol by ωB97M-V at 1 mol/L, from three waters round each.", "cluster": {"centre": "Ge1", "centre's_charge": 0.27, "centre's_neighbours": [{"atoms": "Ge1–Ge2", "group": "GeH₃, which leaves", "length_ang": 2.433, "bond_order": 1.0, "charge": 0.27}, {"atoms": "Ge1–H3", "group": "H", "length_ang": 1.543, "bond_order": 0.97, "charge": -0.09, "angle_from_the_leaving_atom": 111}, {"atoms": "Ge1–H4", "group": "H", "length_ang": 1.543, "bond_order": 0.97, "charge": -0.09, "angle_from_the_leaving_atom": 111}, {"atoms": "Ge1–H5", "group": "H", "length_ang": 1.543, "bond_order": 0.97, "charge": -0.09, "angle_from_the_leaving_atom": 111}], "highest_filled_eV": -9.832, "lowest_empty_eV": 1.434}, "etchant_with_its_waters": {"molecules": "HF₂⁻ + NH₄⁺ + 3 H₂O", "highest_filled_eV": -11.541}}, "mechanism": "direct: no adduct of the new group was found to lie on the path", "lowest_path_found": [{"point": "the reactants' complex", "molecules": "Ge₂H₆ + HF₂⁻ + NH₄⁺ + 3 H₂O", "free_energy_at_25_C_kJ_per_mol": {"PBE0-D3(BJ)": 30.1, "r²SCAN-D4": 33.1, "ωB97M-V in C-PCM": 43.0}, "energy_without_thermal_terms_by_ωB97M-V_kJ_per_mol": -15.5, "centre": "Ge1", "centre's_charge": 0.26, "centre's_neighbours": [{"atoms": "Ge1–Ge2", "group": "GeH₃, which leaves", "length_ang": 2.436, "bond_order": 1.0, "charge": 0.26}, {"atoms": "Ge1–H9", "group": "H", "length_ang": 1.544, "bond_order": 0.97, "charge": -0.09, "angle_from_the_leaving_atom": 110}, {"atoms": "Ge1–H10", "group": "H", "length_ang": 1.543, "bond_order": 0.97, "charge": -0.08, "angle_from_the_leaving_atom": 110}, {"atoms": "Ge1–H11", "group": "H", "length_ang": 1.54, "bond_order": 0.97, "charge": -0.09, "angle_from_the_leaving_atom": 111}]}, {"point": "saddle 1", "what": "Between the two ends of its descents, Ge1–F3 forms, Ge1–Ge2 breaks and H15 moves from F4 to Ge2.", "unstable_mode_per_cm": "566i", "that_mode_mostly_changes": ["F4–H15", "Ge2–H15"], "free_energy_at_25_C_kJ_per_mol": {"PBE0-D3(BJ)": 152.9, "r²SCAN-D4": 143.7, "ωB97M-V in C-PCM": 155.1}, "energy_without_thermal_terms_by_ωB97M-V_kJ_per_mol": 110.4, "centre": "Ge1", "centre's_charge": 0.84, "centre's_neighbours": [{"atoms": "Ge1–Ge2", "group": "GeH₃, which leaves", "length_ang": 3.52, "bond_order": 0.07, "charge": -0.16}, {"atoms": "Ge1–F3", "group": "F", "length_ang": 1.847, "bond_order": 0.54, "charge": -0.57, "hydrogen_bonds_accepted": 2, "angle_from_the_leaving_atom": 173}, {"atoms": "Ge1–H9", "group": "H", "length_ang": 1.525, "bond_order": 0.95, "charge": -0.09, "angle_from_the_leaving_atom": 80}, {"atoms": "Ge1–H10", "group": "H", "length_ang": 1.529, "bond_order": 0.95, "charge": -0.07, "angle_from_the_leaving_atom": 71}, {"atoms": "Ge1–H11", "group": "H", "length_ang": 1.525, "bond_order": 0.95, "charge": -0.08, "angle_from_the_leaving_atom": 84}], "other_changing_bonds": [{"atoms": "Ge2–H15", "length_ang": 1.895, "bond_order": 0.5}, {"atoms": "F4–H15", "length_ang": 1.136, "bond_order": 0.4}]}, {"point": "the products' complex", "molecules": "GeH₃F₂⁻ + GeH₄ + NH₄⁺ + 3 H₂O", "free_energy_at_25_C_kJ_per_mol": {"PBE0-D3(BJ)": 44.6, "r²SCAN-D4": 34.8, "ωB97M-V in C-PCM": 35.4}, "energy_without_thermal_terms_by_ωB97M-V_kJ_per_mol": -18.4, "centre": "Ge1", "centre's_charge": 0.88, "centre's_neighbours": [{"atoms": "Ge1–Ge2", "group": "GeH₄, which leaves", "length_ang": 4.171, "bond_order": 0, "charge": 0.38}, {"atoms": "Ge1–F3", "group": "F", "length_ang": 2.007, "bond_order": 0.36, "charge": -0.68, "hydrogen_bonds_accepted": 1}, {"atoms": "Ge1–F4", "group": "F", "length_ang": 1.989, "bond_order": 0.37, "charge": -0.67, "hydrogen_bonds_accepted": 1}, {"atoms": "Ge1–H9", "group": "H", "length_ang": 1.528, "bond_order": 0.93, "charge": -0.13}, {"atoms": "Ge1–H10", "group": "H", "length_ang": 1.531, "bond_order": 0.93, "charge": -0.12}, {"atoms": "Ge1–H11", "group": "H", "length_ang": 1.532, "bond_order": 0.93, "charge": -0.12}], "imaginary_modes_counted_as_real_per_cm": ["3i"]}], "barrier": {"at_25_C_kJ_per_mol": {"ωB97M-V": 145.9, "PBE0-D3(BJ)": 152.9, "r²SCAN-D4": 143.7, "LC-ωPBE-D3(BJ)": 157.8, "ωB97M-V in C-PCM": 155.1}, "range_over_the_methods_kJ_per_mol": 14.1, "that_range_as_percent_of_ωB97M-V's_barrier": 10, "by_ωB97M-V_it_runs": "from the separate reactants to saddle 1", "its_parts_by_ωB97M-V_kJ_per_mol": {"energy_in_a_vacuum": 181.3, "the_continuum": -70.9, "zero_point_energy": -7.8, "thermal_enthalpy": 4.7, "minus_T_times_entropy": 38.7}, "the_same_rise_by_the_structures'_B3LYP-D4_kJ_per_mol": 156.3}, "rates": [{"celsius": 25, "barrier_by_ωB97M-V_kJ_per_mol": 145.9, "log10_of_the_rate_per_second_with_1_mol_per_L_of_etchant_with_its_parts_together": {"ωB97M-V": -12.8, "PBE0-D3(BJ)": -14.0, "r²SCAN-D4": -12.4, "LC-ωPBE-D3(BJ)": -14.9, "ωB97M-V in C-PCM": -14.4}}, {"celsius": 80, "barrier_by_ωB97M-V_kJ_per_mol": 153.8, "log10_of_the_rate_per_second_with_1_mol_per_L_of_etchant_with_its_parts_together": {"ωB97M-V": -9.9, "PBE0-D3(BJ)": -10.9, "r²SCAN-D4": -9.6, "LC-ωPBE-D3(BJ)": -11.7, "ωB97M-V in C-PCM": -11.3}}], "another_path": {"mechanism": "direct: no adduct of the new group was found to lie on the path", "points": ["the reactants' complex", {"point": "held point 1", "what": "No lower saddle was found for this part, in which Ge1–F3 forms, Ge1–Ge2 breaks and H15 moves from O6 to F4. In its place this is the structure relaxed with Ge1–Ge2 held apart, from which DFT falls to the bonded side when it's let go.", "force_left_on_that_bond_eV_per_ang": 0.11, "free_energy_at_25_C_kJ_per_mol": {"ωB97M-V": 146.1, "PBE0-D3(BJ)": 147.3, "r²SCAN-D4": 144.2, "ωB97M-V in C-PCM": 154.2}, "energy_without_thermal_terms_by_ωB97M-V_kJ_per_mol": 107.7, "note": "By ωB97M-V, with the thermal terms, it lies under a neighbouring minimum, and so is no barrier from that side.", "centre": "Ge1", "centre's_charge": 0.87, "centre's_neighbours": [{"atoms": "Ge1–Ge2", "group": "GeH₃, which leaves", "length_ang": 3.996, "bond_order": 0.04, "charge": -0.4}, {"atoms": "Ge1–F3", "group": "F", "length_ang": 1.832, "bond_order": 0.56, "charge": -0.59, "hydrogen_bonds_accepted": 1, "angle_from_the_leaving_atom": 173}, {"atoms": "Ge1–H9", "group": "H", "length_ang": 1.525, "bond_order": 0.94, "charge": -0.1, "angle_from_the_leaving_atom": 77}, {"atoms": "Ge1–H10", "group": "H", "length_ang": 1.53, "bond_order": 0.95, "charge": -0.08, "angle_from_the_leaving_atom": 83}, {"atoms": "Ge1–H11", "group": "H", "length_ang": 1.527, "bond_order": 0.95, "charge": -0.09, "angle_from_the_leaving_atom": 72}], "other_imaginary_modes_counted_as_real_per_cm": ["42i"]}, {"point": "intermediate 1", "what": "an intermediate with the bond broken and a new group on the centre", "molecules": "GeH₃F + GeH₃⁻ + HF + NH₄⁺ + 3 H₂O", "free_energy_at_25_C_kJ_per_mol": {"ωB97M-V": 147.4, "PBE0-D3(BJ)": 145.5, "r²SCAN-D4": 143.6, "ωB97M-V in C-PCM": 150.4}, "energy_without_thermal_terms_by_ωB97M-V_kJ_per_mol": 100.3, "centre": "Ge1", "centre's_charge": 0.8, "centre's_neighbours": [{"atoms": "Ge1–Ge2", "group": "GeH₃, which leaves", "length_ang": 3.507, "bond_order": 0.09, "charge": -0.3}, {"atoms": "Ge1–F3", "group": "F", "length_ang": 1.887, "bond_order": 0.47, "charge": -0.61, "hydrogen_bonds_accepted": 1, "angle_from_the_leaving_atom": 161}, {"atoms": "Ge1–H9", "group": "H", "length_ang": 1.526, "bond_order": 0.94, "charge": -0.1, "angle_from_the_leaving_atom": 76}, {"atoms": "Ge1–H10", "group": "H", "length_ang": 1.529, "bond_order": 0.94, "charge": -0.08, "angle_from_the_leaving_atom": 100}, {"atoms": "Ge1–H11", "group": "H", "length_ang": 1.526, "bond_order": 0.94, "charge": -0.09, "angle_from_the_leaving_atom": 71}]}, {"point": "saddle 2", "what": "Between the two ends of its descents, Ge1–F3 forms, H20 moves from O8 to O6 and H25 moves from F3 to O8.", "unstable_mode_per_cm": "125i", "that_mode_mostly_changes": ["O8–H25", "F3–H25", "Ge1–F3", "O6–H20"], "free_energy_at_25_C_kJ_per_mol": {"ωB97M-V": 149.3, "PBE0-D3(BJ)": 152.9, "r²SCAN-D4": 148.2, "ωB97M-V in C-PCM": 159.3}, "energy_without_thermal_terms_by_ωB97M-V_kJ_per_mol": 105.3, "centre": "Ge1", "centre's_charge": 0.86, "centre's_neighbours": [{"atoms": "Ge1–Ge2", "group": "GeH₃, which leaves", "length_ang": 4.784, "bond_order": 0, "charge": -0.4}, {"atoms": "Ge1–F3", "group": "F", "length_ang": 2.311, "bond_order": 0.19, "charge": -0.59, "hydrogen_bonds_accepted": 1, "angle_from_the_leaving_atom": 96}, {"atoms": "Ge1–F4", "group": "F", "length_ang": 1.889, "bond_order": 0.47, "charge": -0.63, "hydrogen_bonds_accepted": 1, "angle_from_the_leaving_atom": 84}, {"atoms": "Ge1–H9", "group": "H", "length_ang": 1.526, "bond_order": 0.94, "charge": -0.1, "angle_from_the_leaving_atom": 14}, {"atoms": "Ge1–H10", "group": "H", "length_ang": 1.526, "bond_order": 0.95, "charge": -0.09, "angle_from_the_leaving_atom": 126}, {"atoms": "Ge1–H11", "group": "H", "length_ang": 1.528, "bond_order": 0.94, "charge": -0.11, "angle_from_the_leaving_atom": 115}], "other_changing_bonds": [{"atoms": "F3–H25", "length_ang": 1.14, "bond_order": 0.41}, {"atoms": "O6–H20", "length_ang": 1.548, "bond_order": 0.19}, {"atoms": "O8–H20", "length_ang": 1.027, "bond_order": 0.65}, {"atoms": "O8–H25", "length_ang": 1.207, "bond_order": 0.42}]}, {"point": "intermediate 2", "what": "an intermediate with the bond broken and a new group on the centre", "molecules": "GeH₃F₂⁻ + GeH₃⁻ + NH₄⁺ + H₃O⁺ + 2 H₂O", "free_energy_at_25_C_kJ_per_mol": {"ωB97M-V": 149.0, "PBE0-D3(BJ)": 151.0, "r²SCAN-D4": 142.6, "ωB97M-V in C-PCM": 156.9}, "energy_without_thermal_terms_by_ωB97M-V_kJ_per_mol": 96.4, "centre": "Ge1", "centre's_charge": 0.87, "centre's_neighbours": [{"atoms": "Ge1–Ge2", "group": "GeH₃, which leaves", "length_ang": 4.866, "bond_order": 0, "charge": -0.32}, {"atoms": "Ge1–F3", "group": "F", "length_ang": 2.06, "bond_order": 0.32, "charge": -0.64, "hydrogen_bonds_accepted": 1, "angle_from_the_leaving_atom": 67}, {"atoms": "Ge1–F4", "group": "F", "length_ang": 1.968, "bond_order": 0.39, "charge": -0.66, "hydrogen_bonds_accepted": 1, "angle_from_the_leaving_atom": 113}, {"atoms": "Ge1–H9", "group": "H", "length_ang": 1.53, "bond_order": 0.93, "charge": -0.12, "angle_from_the_leaving_atom": 111}, {"atoms": "Ge1–H10", "group": "H", "length_ang": 1.529, "bond_order": 0.93, "charge": -0.12, "angle_from_the_leaving_atom": 22}, {"atoms": "Ge1–H11", "group": "H", "length_ang": 1.529, "bond_order": 0.94, "charge": -0.11, "angle_from_the_leaving_atom": 122}]}, {"point": "saddle 3", "what": "Between the two ends of its descents, H24 moves from O8 to Ge2.", "unstable_mode_per_cm": "860i", "that_mode_mostly_changes": ["O8–H24", "Ge2–H24"], "free_energy_at_25_C_kJ_per_mol": {"ωB97M-V": 145.5, "PBE0-D3(BJ)": 146.3, "r²SCAN-D4": 135.3, "ωB97M-V in C-PCM": 147.9}, "energy_without_thermal_terms_by_ωB97M-V_kJ_per_mol": 102.6, "note": "By ωB97M-V, with the thermal terms, it lies under a neighbouring minimum, and so is no barrier from that side.", "centre": "Ge1", "centre's_charge": 0.87, "centre's_neighbours": [{"atoms": "Ge1–Ge2", "group": "GeH₃, which leaves", "length_ang": 4.616, "bond_order": 0, "charge": -0.17}, {"atoms": "Ge1–F3", "group": "F", "length_ang": 2.022, "bond_order": 0.34, "charge": -0.65, "hydrogen_bonds_accepted": 1, "angle_from_the_leaving_atom": 71}, {"atoms": "Ge1–F4", "group": "F", "length_ang": 1.988, "bond_order": 0.37, "charge": -0.67, "hydrogen_bonds_accepted": 1, "angle_from_the_leaving_atom": 110}, {"atoms": "Ge1–H9", "group": "H", "length_ang": 1.531, "bond_order": 0.93, "charge": -0.12, "angle_from_the_leaving_atom": 99}, {"atoms": "Ge1–H10", "group": "H", "length_ang": 1.53, "bond_order": 0.93, "charge": -0.12, "angle_from_the_leaving_atom": 27}, {"atoms": "Ge1–H11", "group": "H", "length_ang": 1.53, "bond_order": 0.94, "charge": -0.11, "angle_from_the_leaving_atom": 136}], "other_changing_bonds": [{"atoms": "Ge2–H24", "length_ang": 1.923, "bond_order": 0.47}, {"atoms": "O8–H24", "length_ang": 1.18, "bond_order": 0.45}], "other_imaginary_modes_counted_as_real_per_cm": ["22i"]}, "the products' complex"], "barrier_at_25_C_kJ_per_mol": {"ωB97M-V": 149.3, "PBE0-D3(BJ)": 152.9, "r²SCAN-D4": 148.2, "LC-ωPBE-D3(BJ)": 167.5, "ωB97M-V in C-PCM": 159.3}}, "net_reaction": {"about": "That bond's reaction with the neutral reagent, between separate molecules in the continuum with no explicit water, each at 1 mol/L but for water, which is pure. Against eight measured equilibria, ωB97M-V's net reactions are 28 kJ/mol (109%) too favourable for the four in which HF replaces a borate's OH, and 6 (47%) off on average for the rest. Against the NBS tables (Wagman et al., J. Phys. Chem. Ref. Data 11, Suppl. 2, 1982), ωB97M-V in SMD hydrates a lone HF 14 kJ/mol (43%) too weakly, and a water 4 kJ/mol (16%) too strongly, which by itself makes the side with HF too high.", "smiles": "F + [GeH3][GeH3] >> [F][GeH3] + [GeH4]", "free_energy_at_25_C_kJ_per_mol": {"ωB97M-V": -28.0, "PBE0-D3(BJ)": -13.9, "r²SCAN-D4": -25.4, "CCSD(T)": -18.4, "ωB97M-V in C-PCM": -23.3}, "energy_without_thermal_terms_by_ωB97M-V_kJ_per_mol": -20.4}, "other_saddles_or_held_points": {"about": "These are the structures' own B3LYP-D4 energies, with no thermal terms, above the reactants' complex. None is on the paths above.", "list": [{"between": ["intermediate 1", "an intermediate with the bond broken and a new group on the centre"], "is_a_saddle": false, "energy_kJ_per_mol": 134.6, "changing_bonds_ang": ["Ge–F 3.37"]}, {"between": ["intermediate 1", "an intermediate with the bond broken and a new group on the centre"], "is_a_saddle": false, "energy_kJ_per_mol": 138.0, "changing_bonds_ang": ["Ge–O 3.46"]}, {"between": ["the products' complex", "an intermediate with the bond broken and a new group on the centre"], "is_a_saddle": true, "energy_kJ_per_mol": 138.4, "changing_bonds_ang": ["Ge–H 1.90", "F–H 1.18", "O–H 1.20", "O–H 1.17"]}, {"between": ["the products' complex", "intermediate 1"], "is_a_saddle": true, "energy_kJ_per_mol": 165.7, "changing_bonds_ang": ["Ge–H 4.13", "F–H 0.94"]}]}, "starts_in_the_search": 9919, "series": ["Ge–GeH₃, with H or GeH₃ on the centre, in which what changes is the number of GeH₃ groups on the centre", "Ge–GeH₃, with H or OH on the centre, in which what changes is the number of OH groups on the centre", "Ge–GeH₃, with H or F on the centre, in which what changes is the number of F groups on the centre", "MH₃–M′H₃, in which what changes is the elements M and M′", "GeH₃–GeH₃ with each etchant"], "structures_ang": {"the separate cluster": ["Ge -0.333 -0.964 0.664", "Ge 0.333 0.964 -0.664", "H 0.904 -1.778 1.098", "H -1.261 -1.890 -0.148", "H -1.086 -0.516 1.933", "H -0.903 1.782 -1.091", "H 1.267 1.886 0.146", "H 1.079 0.516 -1.937"], "the reactants' complex": ["Ge -2.174 -1.123 -1.879", "Ge -1.970 1.302 -1.983", "F 3.046 1.062 2.413", "F 2.519 -1.119 2.848", "N 1.200 1.606 0.450", "O 0.550 -1.761 1.223", "O -1.105 0.411 1.659", "O 1.588 -0.754 -1.134", "H -1.031 -1.793 -2.672", "H -3.515 -1.576 -2.492", "H -2.112 -1.629 -0.425", "H -2.611 1.835 -3.282", "H -2.688 1.963 -0.787", "H -0.493 1.739 -1.965", "H 2.796 -0.019 2.639", "H 0.278 1.375 0.877", "H 1.183 2.546 0.045", "H 1.938 1.531 1.183", "H 1.387 0.894 -0.287", "H 1.290 -1.597 1.863", "H 0.280 -2.682 1.353", "H -0.639 -0.449 1.527", "H -1.876 0.367 1.073", "H 1.185 -1.242 -0.377", "H 0.974 -0.886 -1.871"], "saddle 1": ["Ge -1.605 0.089 0.444", "Ge -2.625 -2.448 -1.772", "F -1.208 1.332 1.751", "F -0.274 -0.779 -2.684", "N 2.541 -0.259 0.873", "O 0.642 3.024 0.225", "O 1.145 0.756 3.099", "O 1.417 0.885 -1.445", "H -0.363 -0.794 0.478", "H -2.883 -0.552 0.986", "H -1.781 0.990 -0.773", "H -2.592 -3.350 -0.483", "H -4.088 -1.878 -1.669", "H -2.845 -3.556 -2.870", "H -1.160 -1.348 -2.257", "H 2.138 0.144 -0.007", "H 3.541 -0.041 0.924", "H 0.773 0.285 -1.895", "H 2.050 0.141 1.710", "H 0.014 2.624 0.849", "H 0.871 2.289 -0.385", "H 1.522 1.581 3.442", "H 0.280 1.013 2.720", "H 2.064 1.130 -2.124", "H 2.425 -1.278 0.865"], "the products' complex": ["Ge 0.596 0.467 2.133", "Ge -0.206 2.382 -1.485", "F -1.369 0.772 2.409", "F 2.537 0.153 1.835", "N -2.671 -0.237 0.300", "O 3.153 -1.157 -0.354", "O -1.159 -2.510 -0.378", "O 0.908 -1.516 -1.865", "H 0.312 0.069 0.686", "H 0.871 1.931 2.488", "H 0.580 -0.594 3.238", "H -0.851 2.839 -0.166", "H 1.289 2.100 -1.262", "H -0.371 3.483 -2.548", "H -0.903 1.099 -1.974", "H -2.227 0.197 1.151", "H -2.632 0.427 -0.481", "H -2.138 -1.103 0.041", "H -3.650 -0.473 0.491", "H 2.945 -0.642 0.469", "H 3.822 -0.633 -0.820", "H -0.785 -2.893 0.430", "H -0.377 -2.173 -0.888", "H 1.722 -1.355 -1.322", "H 0.606 -0.633 -2.128"], "held point 1": ["Ge -1.149 -1.464 -1.064", "Ge 1.431 1.144 -2.649", "F -2.429 -2.474 -0.230", "F 1.092 -0.568 2.652", "N 2.626 -0.184 0.415", "O -0.920 0.597 2.294", "O -0.396 2.069 0.131", "O -2.958 -1.145 2.133", "H -0.059 -1.381 0.000", "H -0.795 -2.298 -2.297", "H -1.896 -0.163 -1.354", "H 1.122 2.545 -3.345", "H 2.977 1.108 -3.046", "H 0.939 0.251 -3.875", "H 0.133 -0.039 2.494", "H 3.414 0.433 0.645", "H 2.994 -1.090 0.103", "H -2.888 -1.685 1.320", "H 2.077 0.242 -0.368", "H -1.688 -0.029 2.176", "H -0.798 1.108 1.443", "H 0.152 1.655 -0.583", "H -1.181 2.404 -0.331", "H -3.825 -0.713 2.074", "H 2.025 -0.322 1.261"], "intermediate 1": ["Ge -1.397 -1.287 -1.181", "Ge -0.416 1.598 -2.918", "F -1.735 -2.502 0.222", "F 1.543 -1.794 2.509", "N 2.477 -0.264 0.392", "O -1.137 1.170 2.093", "O 0.730 1.937 0.226", "O -0.798 -1.445 2.490", "H 0.128 -1.319 -1.121", "H -2.085 -2.061 -2.306", "H -2.120 -0.082 -0.587", "H 0.331 1.275 -4.295", "H -1.015 0.082 -2.810", "H -1.745 2.148 -3.617", "H 0.479 -1.644 2.504", "H 3.457 0.011 0.519", "H 1.870 0.589 0.335", "H -1.176 -1.897 1.698", "H 2.172 -0.860 1.192", "H -2.017 1.359 1.734", "H -0.505 1.478 1.397", "H 1.117 2.814 0.382", "H 0.406 1.958 -0.719", "H -0.953 -0.466 2.339", "H 2.390 -0.798 -0.480"], "saddle 2": ["Ge 0.091 -0.116 2.326", "Ge 0.078 2.476 -1.694", "F -2.206 -0.296 2.499", "F 1.968 0.040 2.177", "N 2.556 -0.184 -0.523", "O -1.570 -0.498 -1.493", "O 0.554 -2.196 -0.845", "O -3.286 -0.514 0.426", "H -0.252 0.785 1.144", "H -0.039 0.436 3.743", "H 0.016 -1.630 2.131", "H 0.166 3.529 -0.490", "H 0.177 3.591 -2.841", "H 1.667 2.204 -1.697", "H -0.829 -1.112 -1.281", "H 1.907 -0.965 -0.761", "H 3.513 -0.415 -0.810", "H 2.512 -0.038 0.506", "H 2.246 0.679 -1.002", "H -2.599 -0.488 -0.336", "H -1.140 0.398 -1.576", "H 0.416 -2.566 0.043", "H 0.677 -2.965 -1.425", "H -3.891 0.233 0.285", "H -2.734 -0.388 1.493"], "intermediate 2": ["Ge -1.173 0.070 2.140", "Ge -0.516 2.187 -2.191", "F -2.933 0.382 1.117", "F 0.511 -0.227 3.114", "N 2.630 -0.502 1.488", "O -0.842 -2.104 -1.030", "O 1.541 -0.743 -1.134", "O -2.511 -0.148 -1.252", "H -1.397 -1.436 1.980", "H -0.449 0.845 1.039", "H -1.788 0.811 3.328", "H -0.362 3.554 -1.389", "H -0.309 2.817 -3.639", "H 1.021 1.758 -2.011", "H 0.044 -1.661 -1.062", "H 1.825 -0.400 2.157", "H 3.177 -1.336 1.726", "H 3.239 0.322 1.551", "H 2.267 -0.590 0.512", "H -1.871 -0.950 -1.191", "H -0.927 -2.428 -0.118", "H 1.318 0.150 -1.476", "H 2.170 -1.108 -1.777", "H -1.925 0.642 -1.611", "H -2.741 0.094 -0.270"], "saddle 3": ["Ge -1.122 0.261 2.178", "Ge -0.635 2.168 -1.998", "F -2.895 0.215 1.209", "F 0.616 0.301 3.143", "N 2.613 -0.667 1.658", "O -0.779 -2.183 -1.294", "O 1.548 -0.720 -0.990", "O -2.510 -0.187 -1.256", "H -0.898 -1.207 1.805", "H -0.643 1.361 1.229", "H -1.863 0.623 3.466", "H -0.716 3.532 -1.206", "H -0.471 2.741 -3.461", "H 0.900 1.855 -1.719", "H -0.746 -2.641 -2.148", "H 1.859 -0.283 2.286", "H 2.868 -1.614 1.959", "H 3.446 -0.070 1.705", "H 2.262 -0.697 0.674", "H -1.888 -0.981 -1.295", "H 0.088 -1.716 -1.216", "H 1.287 0.188 -1.245", "H 2.228 -0.971 -1.636", "H -1.838 0.728 -1.574", "H -2.711 -0.037 -0.272"]}, "run_times": ["search by a learned potential (OrbMol-v2) plus a model of solvation (25 atoms): 817 s on 32 vCPUs (Intel Xeon).", "convergence of saddles, with the descents to their ends, by B3LYP-D4 in C-PCM water, in PySCF, 9 runs (25 atoms): 342 to 2,201 s each on 8 vCPUs (AMD EPYC, Intel Xeon).", "relaxation of the lowest candidates by B3LYP-D4 in C-PCM water, in PySCF, 4 runs (25 atoms): 393 to 650 s each on 8 vCPUs (AMD EPYC).", "vibrations by B3LYP-D4 in C-PCM water, in PySCF, 9 runs (17 to 25 atoms): 161 to 1,307 s each on 16 vCPUs (AMD EPYC, Intel Xeon).", "def2-TZVPD single points in PySCF, in four functionals in SMD water, and in ωB97M-V also in C-PCM and a vacuum, 16 runs (2 to 25 atoms): 11 to 1,210 s each on 4 vCPUs (AMD EPYC).", "search by a learned potential (OrbMol-v2) plus a model of solvation, 4 runs (2 to 8 atoms): 11 to 21 s each on 4 vCPUs (AMD EPYC).", "relaxation of the lowest candidates by B3LYP-D4 in C-PCM water, in PySCF, 5 runs (2 to 17 atoms): 12 to 150 s each on 4 vCPUs (AMD EPYC).", "vibrations by B3LYP-D4 in C-PCM water, in PySCF, 4 runs (2 to 8 atoms): 7 to 75 s each on 4 vCPUs (AMD EPYC).", "search by a learned potential (OrbMol-v2) plus a model of solvation (17 atoms): 483 s on 16 vCPUs (AMD EPYC)."]}